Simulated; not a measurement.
{"formula": "Rb2AuNbS4", "space_group": "Fddd", "property": "relaxed structure and formation energy", "method": {"name": "r²SCAN+rVV10", "program": "dft"}, "notes": ["A learned potential took the relaxation's first steps, and DFT finished it. No distortion of lower symmetry was looked for, except any that an order of spins or orbitals brings, so the crystal may be unstable against one.", "The values with spin–orbit coupling rest on a further run, with no atom moved. All the others leave it out.", "The hull is built from a list of measured and predicted phases of these elements, in the same method. Most of those were relaxed by a learned potential and then loosely by DFT, which in a few left the potential's cell as it was.", "In our tests the cohesive energies of 22 transition metals missed by 0.4 eV per atom on average, and a compound carries its elements' errors in proportion.", "The formation energy is relative to bcc Rb, fcc Au, bcc Nb and orthorhombic S₈.", "Our list of phases has no other structure of this formula, so none was compared.", "The gap in r²SCAN+rVV10 is typically 20 to 30% too narrow, by our tests."], "values": {"formation_energy_eV_per_atom": -1.122, "energy_above_hull_meV_per_atom": 33, "cohesive_energy_eV_per_atom": 4.19, "band_gap_eV": 1.75, "gap_is_direct": false, "least_direct_gap_eV": 1.97, "density_g_per_cm3": 4.3, "volume_Å3_per_atom": 28.44, "magnetic_order": "none", "formation_energy_with_spin_orbit_eV_per_atom": -1.124, "band_gap_with_spin_orbit_eV": 1.74, "least_direct_gap_with_spin_orbit_eV": 1.96, "dimensions_of_bonding": 3, "is_polar": false, "nearest_neighbours_Å": {"Nb–S": 2.31, "Au–S": 2.49, "Rb–S": 3.4}, "neighbours": {"Rb": "8 S at 3.40 to 3.65 Å", "Au": "4 S at 2.49 Å and 2 Nb at 2.89 Å [AuS₄ tetrahedron, angles 100 to 116°]", "Nb": "4 S at 2.31 Å and 2 Au at 2.89 Å [NbS₄ tetrahedron]", "S": "1 Nb at 2.31 Å, 1 Au at 2.49 Å (Nb–S–Au 74°) and 4 Rb at 3.40 to 3.65 Å"}, "lowest_mixture_of_other_formulas": [{"formula": "Rb3NbS4", "space_group": "Pnma", "share_of_atoms": 0.6, "formation_energy_eV_per_atom": -1.472, "structure_is_from": "the Materials Project"}, {"formula": "AuS", "space_group": "C2/m", "share_of_atoms": 0.2, "formation_energy_eV_per_atom": -0.089, "structure_is_from": "our own calculations"}, {"formula": "RbNb2S4", "space_group": "Pbcm", "share_of_atoms": 0.175, "formation_energy_eV_per_atom": -1.457, "structure_is_by_analogy": true}, {"formula": "Au", "share_of_atoms": 0.025}], "energy_above_that_mixture_meV_per_atom": 33}, "structure": {"origin_choice": 2, "cell": {"a": 5.773, "b": 13.459, "c": 23.42}, "sites": [["Rb", "16g", 0.125, 0.125, 0.302], ["Au", "8a", 0.125, 0.125, 0.125], ["Nb", "8b", 0.125, 0.125, 0.625], ["S", "32h", 0.0983, 0.2726, 0.8184]], "relaxed_in": "r²SCAN+rVV10", "before_relaxation": {"source": "a calculated one from the Alexandria database", "space_group": "Fddd", "origin_choice": 2, "cell": {"a": 5.844, "b": 13.95, "c": 24.142}, "sites": [["Rb", "16g", 0.125, 0.125, 0.3024], ["Au", "8a", 0.125, 0.125, 0.125], ["Nb", "8b", 0.125, 0.125, 0.625], ["S", "32h", 0.0964, 0.2757, 0.8194]]}}, "notes_on_the_results": {"notes": ["Through its 4 S, Au shares edges with 2 Nb. Through its 4 S, Nb shares edges with 2 Au. That count leaves out Rb.", "No moments survive from a start with parallel spins.", "The band gap is indirect, from a point near k = (0.57, 0, 0) to Γ. The least direct gap lies at a point near k = (0.52, 0, 0). Here k is in the reciprocal axes of the conventional cell."], "on_the_method": {"known_error": "On compounds with a large volume per atom in our tests, it missed measured formation enthalpies by 0.06 eV per atom and volumes by 1.7% on average. Its competing phases and elements may have used any of our builds. Put on one zero, their energies agreed within 0.13 meV per atom in nine of ten, but about one magnetic run in fifty ended in another state."}}, "run_times": {"relaxation_and_ground_state": ["The learned potential PET-MAD, first guess at the structure, which DFT may not use (16 atoms): 20 s on 4 vCPUs (AMD EPYC).", "r²SCAN+rVV10 single point, 2 runs (16 atoms, 20 k-points): 21 s and 37 s (spin-polarised) on 4 vCPUs (Intel Xeon).", "r²SCAN+rVV10 single point (16 atoms, 120 k-points): 13 s on 16 vCPUs (Intel Xeon).", "r²SCAN+rVV10 relaxation (16 atoms, 20 k-points, 5 steps): 19 s on 16 vCPUs (Intel Xeon).", "r²SCAN+rVV10 single point with band energies, 3 runs (16 atoms, 20 k-points): from 12 s (bands at 42 k-points) to 16 s (bands at 64 k-points) on 16 vCPUs, summing to 41 s.", "r²SCAN+rVV10+SOC single point with band energies (16 atoms, 20 k-points, bands at 13 k-points): 20 s on 16 vCPUs (Intel Xeon).", "Together these used 30 vCPU-minutes."]}}